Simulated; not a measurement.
{"formula": "InSnVF6", "space_group": "P1", "property": "Bader charges", "method": {"name": "r²SCAN+U+rVV10 (U = 1 eV on V), with Bader's analysis of the density", "program": "our DFT code", "known_error": "In our tests on over 100 crystals, our DFT code's and VASP's mean charges of an element differed by 0.01 e in the median, and by about 0.3 e at most, in perchlorates, where our DFT code's match a calculation with all the electrons."}, "notes": ["A Bader charge is not an oxidation state: in a salt it's usually smaller, and in an alloy it also counts how the atoms share the space.", "Our own script averages the atoms' charges, and gives any maximum of the density on a bond between two like atoms of a non-metal or metalloid to those atoms.", "The values leave out spin–orbit coupling.", "The remaining notes are on the crystal's structure and ground state.", "In our tests on five chlorides and bromides, the gap in r²SCAN with a U was up to 1.5 eV too narrow. We have tested no fluoride, whose gap may be several eV too narrow.", "r²SCAN+U+rVV10 can choose the wrong magnetic order, or give one to a crystal that really has none."], "caution": "The crystal's structure or ground state is in some doubt; see the notes after the results.", "structure": {"cell": {"a": 4.821, "b": 5.713, "c": 5.623, "alpha": 114.36, "beta": 88.95, "gamma": 91.22}, "sites": [["In", "1a", 0, 0, 0], ["Sn", "1a", 0.4684, 0.331, 0.6518], ["V", "1a", 0.5683, 0.6702, 0.3449], ["F", "1a", 0.2888, 0.8154, 0.2246], ["F", "1a", 0.3854, 0.7736, 0.6814], ["F", "1a", 0.3785, 0.3293, 0.2545], ["F", "1a", 0.7585, 0.0163, 0.4694], ["F", "1a", 0.7595, 0.5447, 0.016], ["F", "1a", 0.808, 0.5083, 0.514]], "relaxed_in": "r²SCAN+U+rVV10 (U = 1 eV on V)", "starting_structure": "a calculated one from the Alexandria database"}, "values": {"mean_charges_e": {"In": 0.97, "Sn": 1.61, "V": 2.1, "F": -0.78}, "mean_basin_volumes_Å3": {"In": 26.2, "Sn": 22.0, "V": 7.9, "F": 14.2}}, "ground_state": {"method": "r²SCAN+U+rVV10", "program": "our DFT code", "energy_above_hull_meV_per_atom": 80, "magnetic_order": "ferromagnetic", "kind_of_order_is_decided_in_this_method": false}, "notes_on_the_results": {"notes": ["The remaining notes are on the crystal's structure and ground state.", "The crystal's relaxation moved far from the starting structure.", "The magnetic order is undecided, since the lowest states are too close to rank with confidence.", "The gap depends on the order: in r²SCAN+U+rVV10 and on the same k-points, another state, with opposed spins and no net moment, has a gap that is 0.08 eV wider."]}, "run_times": {"this_property": ["Our DFT code, r²SCAN+U+rVV10 single point with Bader charges (9 atoms, 288 k-points, spin-polarised): 52 s on 16 vCPUs (AMD EPYC)."]}}